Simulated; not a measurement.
{"series": "A molecule breaks one of a surface atom's bonds (the proton's relay: none; the surface: amorphous SiO₂ with 4.1 OH per nm²; the site: 3; the bond: to *O (a back bond); the atom's end groups: (OH); the atom's bonds to the solid: 3)", "what_changes": "the etchant", "about": "These values are gathered from the members' own records, and the series may have further members that aren't given here. A pair of members is compared in the methods that have both. The methods disagree on it if two put it in opposite orders, each by more than any stated margin, and it's otherwise too close to tell if one is within that margin. Signs are counted likewise. A percentage is null where the mean size is within the margin. Agreement between methods doesn't show that they're right.", "quantities": [{"quantity": "the barrier from the lowest earlier minimum on the surface to the saddle, in eV", "methods_and_checks": ["Plane-wave PAW DFT on slabs in the DFT code, with no zero-point terms. A learned potential proposed the structures, r²SCAN+rVV10 converged them, and any other method is a single point on those. Where 17 saddles from the same search were set against experiments, mostly for small molecules on silicon and metals, r²SCAN+rVV10's energy from the gas was off by 0.38 eV on average (70% of their mean size), and too low in 16. Against seven measured activation energies of eliminations from silanes, halodisilanes and germanes in the gas, r²SCAN+rVV10 with zero-point terms was off by 0.18 eV on average (8%), and missed our mark on the changes between like reactions (0.28 eV off, or about 100% of their mean size). On those molecules ωB97M-V (7%) and CCSD(T) (5%) met our marks. The highest step of one atom's removal didn't predict the measured activation energies of eight whole etches of Si and SiO₂, and missed our mark. Three of those, all by halogens or their atoms, had a stage for which no path to a stable product was found, and the other five were off by 0.8 eV on average (about 80%). RPBE has no dispersion term, so can put a state that dispersion binds, as it does a large adsorbed molecule, far too high. The methods' agreement is therefore also counted without it. A value “on a cluster” is a hybrid's on the slab, corrected to the named method on a cluster that is cut from it, and so isn't independent of that hybrid's."], "members": [{"member": "HCl", "note": "Its own record lists a doubt. It counts from an adsorbed form off the path, in which the gas lies 5.2 Å from the nearest of the surface's reacting atoms, and 0.16 eV of it in r²SCAN+rVV10 is only the rise from there to the path's start.", "r²SCAN+rVV10": 1.53, "CCSD(T) on a cluster": 1.63, "HSE06-D3(BJ)": 1.53, "rev-vdW-DF2": 1.5, "RPBE": 1.58, "ωB97M-V": 1.51}, {"member": "HF", "note": "Its own record lists a doubt.", "r²SCAN+rVV10": 1.41, "CCSD(T) on a cluster": 1.58, "HSE06-D3(BJ)": 1.55, "rev-vdW-DF2": 1.41, "RPBE": 1.57, "ωB97M-V": 1.46}, {"member": "H₂O", "note": "Its own record lists a doubt.", "r²SCAN+rVV10": 1.71, "CCSD(T) on a cluster": 1.86, "HSE06-D3(BJ)": 1.82, "rev-vdW-DF2": 1.68, "RPBE": 1.8, "ωB97M-V": 1.78}], "agreement": {"margin": 0.03, "all methods but CCSD(T) on a cluster and RPBE": {"on_each_member's_sign": {"agree": 3, "disagree": 0}, "on_each_pair's_order": {"agree": 2, "disagree": 0, "too_close_to_tell": 1}}, "all methods": {"on_each_member's_sign": {"agree": 3, "disagree": 0}, "on_each_pair's_order": {"agree": 2, "disagree": 0, "too_close_to_tell": 1}}, "HSE06-D3(BJ) against r²SCAN+rVV10": {"on_each_member's_sign": {"agree": 3, "disagree": 0}, "on_each_pair's_order": {"agree": 2, "disagree": 0, "too_close_to_tell": 1}, "mean_difference": 0.0833, "mean_absolute_difference_as_percent_of_the_mean_size": 5.4, "mean_absolute_difference_in_changes_between_members_as_percent_of_their_mean_size": 46.7}, "rev-vdW-DF2 against r²SCAN+rVV10": {"on_each_member's_sign": {"agree": 3, "disagree": 0}, "on_each_pair's_order": {"agree": 3, "disagree": 0}, "mean_difference": -0.02, "mean_absolute_difference_as_percent_of_the_mean_size": 1.3, "mean_absolute_difference_in_changes_between_members_as_percent_of_their_mean_size": 10.0}, "ωB97M-V against r²SCAN+rVV10": {"on_each_member's_sign": {"agree": 3, "disagree": 0}, "on_each_pair's_order": {"agree": 3, "disagree": 0}, "mean_difference": 0.0333, "mean_absolute_difference_as_percent_of_the_mean_size": 3.0, "mean_absolute_difference_in_changes_between_members_as_percent_of_their_mean_size": 30.0}, "CCSD(T) on a cluster against r²SCAN+rVV10": {"on_each_member's_sign": {"agree": 3, "disagree": 0}, "on_each_pair's_order": {"agree": 3, "disagree": 0}, "mean_difference": 0.14, "mean_absolute_difference_as_percent_of_the_mean_size": 9.0, "mean_absolute_difference_in_changes_between_members_as_percent_of_their_mean_size": 23.3}, "RPBE against r²SCAN+rVV10": {"on_each_member's_sign": {"agree": 3, "disagree": 0}, "on_each_pair's_order": {"agree": 2, "disagree": 0, "too_close_to_tell": 1}, "mean_difference": 0.1, "mean_absolute_difference_as_percent_of_the_mean_size": 6.5, "mean_absolute_difference_in_changes_between_members_as_percent_of_their_mean_size": 36.7}}}, {"quantity": "the largest rise on the whole way from the reactants to the products, any desorption included, in eV", "methods_and_checks": ["Plane-wave PAW DFT on slabs in the DFT code, with no zero-point terms. A learned potential proposed the structures, r²SCAN+rVV10 converged them, and any other method is a single point on those. Where 17 saddles from the same search were set against experiments, mostly for small molecules on silicon and metals, r²SCAN+rVV10's energy from the gas was off by 0.38 eV on average (70% of their mean size), and too low in 16. Against seven measured activation energies of eliminations from silanes, halodisilanes and germanes in the gas, r²SCAN+rVV10 with zero-point terms was off by 0.18 eV on average (8%), and missed our mark on the changes between like reactions (0.28 eV off, or about 100% of their mean size). On those molecules ωB97M-V (7%) and CCSD(T) (5%) met our marks. The highest step of one atom's removal didn't predict the measured activation energies of eight whole etches of Si and SiO₂, and missed our mark. Three of those, all by halogens or their atoms, had a stage for which no path to a stable product was found, and the other five were off by 0.8 eV on average (about 80%). RPBE has no dispersion term, so can put a state that dispersion binds, as it does a large adsorbed molecule, far too high. The methods' agreement is therefore also counted without it. A value “on a cluster” is a hybrid's on the slab, corrected to the named method on a cluster that is cut from it, and so isn't independent of that hybrid's."], "members": [{"member": "HCl", "note": "Its own record lists a doubt. It counts from an adsorbed form off the path, in which the gas lies 5.2 Å from the nearest of the surface's reacting atoms, and 0.16 eV of it in r²SCAN+rVV10 is only the rise from there to the path's start.", "r²SCAN+rVV10": 1.53, "CCSD(T) on a cluster": 1.63, "HSE06-D3(BJ)": 1.53, "rev-vdW-DF2": 1.5, "RPBE": 1.58, "ωB97M-V": 1.51}, {"member": "HF", "note": "Its own record lists a doubt.", "r²SCAN+rVV10": 1.41, "CCSD(T) on a cluster": 1.58, "HSE06-D3(BJ)": 1.55, "rev-vdW-DF2": 1.41, "RPBE": 1.57, "ωB97M-V": 1.46}, {"member": "H₂O", "note": "Its own record lists a doubt.", "r²SCAN+rVV10": 1.71, "CCSD(T) on a cluster": 1.86, "HSE06-D3(BJ)": 1.82, "rev-vdW-DF2": 1.68, "RPBE": 1.8, "ωB97M-V": 1.78}], "agreement": {"margin": 0.03, "all methods but CCSD(T) on a cluster and RPBE": {"on_each_member's_sign": {"agree": 3, "disagree": 0}, "on_each_pair's_order": {"agree": 2, "disagree": 0, "too_close_to_tell": 1}}, "all methods": {"on_each_member's_sign": {"agree": 3, "disagree": 0}, "on_each_pair's_order": {"agree": 2, "disagree": 0, "too_close_to_tell": 1}}, "HSE06-D3(BJ) against r²SCAN+rVV10": {"on_each_member's_sign": {"agree": 3, "disagree": 0}, "on_each_pair's_order": {"agree": 2, "disagree": 0, "too_close_to_tell": 1}, "mean_difference": 0.0833, "mean_absolute_difference_as_percent_of_the_mean_size": 5.4, "mean_absolute_difference_in_changes_between_members_as_percent_of_their_mean_size": 46.7}, "rev-vdW-DF2 against r²SCAN+rVV10": {"on_each_member's_sign": {"agree": 3, "disagree": 0}, "on_each_pair's_order": {"agree": 3, "disagree": 0}, "mean_difference": -0.02, "mean_absolute_difference_as_percent_of_the_mean_size": 1.3, "mean_absolute_difference_in_changes_between_members_as_percent_of_their_mean_size": 10.0}, "ωB97M-V against r²SCAN+rVV10": {"on_each_member's_sign": {"agree": 3, "disagree": 0}, "on_each_pair's_order": {"agree": 3, "disagree": 0}, "mean_difference": 0.0333, "mean_absolute_difference_as_percent_of_the_mean_size": 3.0, "mean_absolute_difference_in_changes_between_members_as_percent_of_their_mean_size": 30.0}, "CCSD(T) on a cluster against r²SCAN+rVV10": {"on_each_member's_sign": {"agree": 3, "disagree": 0}, "on_each_pair's_order": {"agree": 3, "disagree": 0}, "mean_difference": 0.14, "mean_absolute_difference_as_percent_of_the_mean_size": 9.0, "mean_absolute_difference_in_changes_between_members_as_percent_of_their_mean_size": 23.3}, "RPBE against r²SCAN+rVV10": {"on_each_member's_sign": {"agree": 3, "disagree": 0}, "on_each_pair's_order": {"agree": 2, "disagree": 0, "too_close_to_tell": 1}, "mean_difference": 0.1, "mean_absolute_difference_as_percent_of_the_mean_size": 6.5, "mean_absolute_difference_in_changes_between_members_as_percent_of_their_mean_size": 36.7}}}, {"quantity": "the saddle's energy from the gas, in eV", "methods_and_checks": ["Plane-wave PAW DFT on slabs in the DFT code, with no zero-point terms. A learned potential proposed the structures, r²SCAN+rVV10 converged them, and any other method is a single point on those. Where 17 saddles from the same search were set against experiments, mostly for small molecules on silicon and metals, r²SCAN+rVV10's energy from the gas was off by 0.38 eV on average (70% of their mean size), and too low in 16. Against seven measured activation energies of eliminations from silanes, halodisilanes and germanes in the gas, r²SCAN+rVV10 with zero-point terms was off by 0.18 eV on average (8%), and missed our mark on the changes between like reactions (0.28 eV off, or about 100% of their mean size). On those molecules ωB97M-V (7%) and CCSD(T) (5%) met our marks. The highest step of one atom's removal didn't predict the measured activation energies of eight whole etches of Si and SiO₂, and missed our mark. Three of those, all by halogens or their atoms, had a stage for which no path to a stable product was found, and the other five were off by 0.8 eV on average (about 80%). RPBE has no dispersion term, so can put a state that dispersion binds, as it does a large adsorbed molecule, far too high. The methods' agreement is therefore also counted without it. A value “on a cluster” is a hybrid's on the slab, corrected to the named method on a cluster that is cut from it, and so isn't independent of that hybrid's."], "members": [{"member": "HCl", "note": "Its own record lists a doubt.", "r²SCAN+rVV10": 1.01, "CCSD(T) on a cluster": 1.23, "HSE06-D3(BJ)": 1.03, "rev-vdW-DF2": 1.03, "RPBE": 1.41, "ωB97M-V": 1.11}, {"member": "HF", "note": "Its own record lists a doubt.", "r²SCAN+rVV10": 0.65, "CCSD(T) on a cluster": 0.93, "HSE06-D3(BJ)": 0.83, "rev-vdW-DF2": 0.7, "RPBE": 1.13, "ωB97M-V": 0.8}, {"member": "H₂O", "note": "Its own record lists a doubt.", "r²SCAN+rVV10": 0.93, "CCSD(T) on a cluster": 1.16, "HSE06-D3(BJ)": 1.06, "rev-vdW-DF2": 0.94, "RPBE": 1.41, "ωB97M-V": 1.07}], "agreement": {"margin": 0.03, "all methods but CCSD(T) on a cluster and RPBE": {"on_each_member's_sign": {"agree": 3, "disagree": 0}, "on_each_pair's_order": {"agree": 2, "disagree": 0, "too_close_to_tell": 1}}, "all methods": {"on_each_member's_sign": {"agree": 3, "disagree": 0}, "on_each_pair's_order": {"agree": 2, "disagree": 0, "too_close_to_tell": 1}}, "HSE06-D3(BJ) against r²SCAN+rVV10": {"on_each_member's_sign": {"agree": 3, "disagree": 0}, "on_each_pair's_order": {"agree": 2, "disagree": 0, "too_close_to_tell": 1}, "mean_difference": 0.11, "mean_absolute_difference_as_percent_of_the_mean_size": 12.7, "mean_absolute_difference_in_changes_between_members_as_percent_of_their_mean_size": 44.4}, "rev-vdW-DF2 against r²SCAN+rVV10": {"on_each_member's_sign": {"agree": 3, "disagree": 0}, "on_each_pair's_order": {"agree": 3, "disagree": 0}, "mean_difference": 0.0267, "mean_absolute_difference_as_percent_of_the_mean_size": 3.1, "mean_absolute_difference_in_changes_between_members_as_percent_of_their_mean_size": 11.1}, "ωB97M-V against r²SCAN+rVV10": {"on_each_member's_sign": {"agree": 3, "disagree": 0}, "on_each_pair's_order": {"agree": 3, "disagree": 0}, "mean_difference": 0.13, "mean_absolute_difference_as_percent_of_the_mean_size": 15.1, "mean_absolute_difference_in_changes_between_members_as_percent_of_their_mean_size": 13.9}, "CCSD(T) on a cluster against r²SCAN+rVV10": {"on_each_member's_sign": {"agree": 3, "disagree": 0}, "on_each_pair's_order": {"agree": 3, "disagree": 0}, "mean_difference": 0.243, "mean_absolute_difference_as_percent_of_the_mean_size": 28.2, "mean_absolute_difference_in_changes_between_members_as_percent_of_their_mean_size": 16.7}, "RPBE against r²SCAN+rVV10": {"on_each_member's_sign": {"agree": 3, "disagree": 0}, "on_each_pair's_order": {"agree": 2, "disagree": 0, "too_close_to_tell": 1}, "mean_difference": 0.453, "mean_absolute_difference_as_percent_of_the_mean_size": 52.5, "mean_absolute_difference_in_changes_between_members_as_percent_of_their_mean_size": 22.2}}}, {"quantity": "the adsorption energy, in eV", "methods_and_checks": ["Plane-wave PAW DFT on slabs in the DFT code, with no zero-point terms. A learned potential proposed the structures, r²SCAN+rVV10 converged them, and any other method is a single point on those. Where 17 saddles from the same search were set against experiments, mostly for small molecules on silicon and metals, r²SCAN+rVV10's energy from the gas was off by 0.38 eV on average (70% of their mean size), and too low in 16. Against seven measured activation energies of eliminations from silanes, halodisilanes and germanes in the gas, r²SCAN+rVV10 with zero-point terms was off by 0.18 eV on average (8%), and missed our mark on the changes between like reactions (0.28 eV off, or about 100% of their mean size). On those molecules ωB97M-V (7%) and CCSD(T) (5%) met our marks. The highest step of one atom's removal didn't predict the measured activation energies of eight whole etches of Si and SiO₂, and missed our mark. Three of those, all by halogens or their atoms, had a stage for which no path to a stable product was found, and the other five were off by 0.8 eV on average (about 80%). RPBE has no dispersion term, so can put a state that dispersion binds, as it does a large adsorbed molecule, far too high. The methods' agreement is therefore also counted without it. A value “on a cluster” is a hybrid's on the slab, corrected to the named method on a cluster that is cut from it, and so isn't independent of that hybrid's."], "members": [{"member": "HCl", "note": "Its own record lists a doubt.", "r²SCAN+rVV10": -0.52, "CCSD(T) on a cluster": -0.4, "HSE06-D3(BJ)": -0.49, "rev-vdW-DF2": -0.47, "RPBE": -0.17, "ωB97M-V": -0.41}, {"member": "HF", "note": "Its own record lists a doubt.", "r²SCAN+rVV10": -0.76, "CCSD(T) on a cluster": -0.65, "HSE06-D3(BJ)": -0.72, "rev-vdW-DF2": -0.72, "RPBE": -0.44, "ωB97M-V": -0.66}, {"member": "H₂O", "note": "Its own record lists a doubt.", "r²SCAN+rVV10": -0.78, "CCSD(T) on a cluster": -0.7, "HSE06-D3(BJ)": -0.76, "rev-vdW-DF2": -0.74, "RPBE": -0.39, "ωB97M-V": -0.71}], "agreement": {"margin": 0.03, "all methods but CCSD(T) on a cluster and RPBE": {"on_each_member's_sign": {"agree": 3, "disagree": 0}, "on_each_pair's_order": {"agree": 2, "disagree": 0, "too_close_to_tell": 1}}, "all methods": {"on_each_member's_sign": {"agree": 3, "disagree": 0}, "on_each_pair's_order": {"agree": 2, "disagree": 1}}, "HSE06-D3(BJ) against r²SCAN+rVV10": {"on_each_member's_sign": {"agree": 3, "disagree": 0}, "on_each_pair's_order": {"agree": 2, "disagree": 0, "too_close_to_tell": 1}, "mean_difference": 0.03, "mean_absolute_difference_as_percent_of_the_mean_size": 4.4, "mean_absolute_difference_in_changes_between_members_as_percent_of_their_mean_size": 7.7}, "rev-vdW-DF2 against r²SCAN+rVV10": {"on_each_member's_sign": {"agree": 3, "disagree": 0}, "on_each_pair's_order": {"agree": 2, "disagree": 0, "too_close_to_tell": 1}, "mean_difference": 0.0433, "mean_absolute_difference_as_percent_of_the_mean_size": 6.3, "mean_absolute_difference_in_changes_between_members_as_percent_of_their_mean_size": 3.8}, "ωB97M-V against r²SCAN+rVV10": {"on_each_member's_sign": {"agree": 3, "disagree": 0}, "on_each_pair's_order": {"agree": 2, "disagree": 0, "too_close_to_tell": 1}, "mean_difference": 0.0933, "mean_absolute_difference_as_percent_of_the_mean_size": 13.6, "mean_absolute_difference_in_changes_between_members_as_percent_of_their_mean_size": 15.4}, "CCSD(T) on a cluster against r²SCAN+rVV10": {"on_each_member's_sign": {"agree": 3, "disagree": 0}, "on_each_pair's_order": {"agree": 2, "disagree": 0, "too_close_to_tell": 1}, "mean_difference": 0.103, "mean_absolute_difference_as_percent_of_the_mean_size": 15.0, "mean_absolute_difference_in_changes_between_members_as_percent_of_their_mean_size": 15.4}, "RPBE against r²SCAN+rVV10": {"on_each_member's_sign": {"agree": 3, "disagree": 0}, "on_each_pair's_order": {"agree": 2, "disagree": 0, "too_close_to_tell": 1}, "mean_difference": 0.353, "mean_absolute_difference_as_percent_of_the_mean_size": 51.5, "mean_absolute_difference_in_changes_between_members_as_percent_of_their_mean_size": 26.9}}}, {"quantity": "the reaction energy, in eV", "methods_and_checks": ["Plane-wave PAW DFT on slabs in the DFT code, with no zero-point terms. A learned potential proposed the structures, r²SCAN+rVV10 converged them, and any other method is a single point on those. Where 17 saddles from the same search were set against experiments, mostly for small molecules on silicon and metals, r²SCAN+rVV10's energy from the gas was off by 0.38 eV on average (70% of their mean size), and too low in 16. Against seven measured activation energies of eliminations from silanes, halodisilanes and germanes in the gas, r²SCAN+rVV10 with zero-point terms was off by 0.18 eV on average (8%), and missed our mark on the changes between like reactions (0.28 eV off, or about 100% of their mean size). On those molecules ωB97M-V (7%) and CCSD(T) (5%) met our marks. The highest step of one atom's removal didn't predict the measured activation energies of eight whole etches of Si and SiO₂, and missed our mark. Three of those, all by halogens or their atoms, had a stage for which no path to a stable product was found, and the other five were off by 0.8 eV on average (about 80%). RPBE has no dispersion term, so can put a state that dispersion binds, as it does a large adsorbed molecule, far too high. The methods' agreement is therefore also counted without it. A value “on a cluster” is a hybrid's on the slab, corrected to the named method on a cluster that is cut from it, and so isn't independent of that hybrid's."], "members": [{"member": "HCl", "note": "Its own record lists a doubt. It's to the lowest product found, which is at another bond or site than the path. The path's own is -0.55 eV in r²SCAN+rVV10.", "r²SCAN+rVV10": -1.08, "CCSD(T) on a cluster": -0.99, "HSE06-D3(BJ)": -1.06, "rev-vdW-DF2": -1.01, "RPBE": -0.72, "ωB97M-V": -1.07}, {"member": "HF", "note": "Its own record lists a doubt. It's to the lowest product found. The path's own is -1.16 eV in r²SCAN+rVV10.", "r²SCAN+rVV10": -1.66, "CCSD(T) on a cluster": -1.58, "HSE06-D3(BJ)": -1.54, "rev-vdW-DF2": -1.53, "RPBE": -1.25, "ωB97M-V": -1.61}, {"member": "H₂O", "note": "Its own record lists a doubt. It's to the lowest product found. The path's own is -0.93 eV in r²SCAN+rVV10.", "r²SCAN+rVV10": -1.2, "CCSD(T) on a cluster": -1.15, "HSE06-D3(BJ)": -1.13, "rev-vdW-DF2": -1.11, "RPBE": -0.84, "ωB97M-V": -1.18}], "agreement": {"margin": 0.03, "all methods but CCSD(T) on a cluster and RPBE": {"on_each_member's_sign": {"agree": 3, "disagree": 0}, "on_each_pair's_order": {"agree": 3, "disagree": 0}}, "all methods": {"on_each_member's_sign": {"agree": 3, "disagree": 0}, "on_each_pair's_order": {"agree": 3, "disagree": 0}}, "HSE06-D3(BJ) against r²SCAN+rVV10": {"on_each_member's_sign": {"agree": 3, "disagree": 0}, "on_each_pair's_order": {"agree": 3, "disagree": 0}, "mean_difference": 0.07, "mean_absolute_difference_as_percent_of_the_mean_size": 5.3, "mean_absolute_difference_in_changes_between_members_as_percent_of_their_mean_size": 17.2}, "rev-vdW-DF2 against r²SCAN+rVV10": {"on_each_member's_sign": {"agree": 3, "disagree": 0}, "on_each_pair's_order": {"agree": 3, "disagree": 0}, "mean_difference": 0.0967, "mean_absolute_difference_as_percent_of_the_mean_size": 7.4, "mean_absolute_difference_in_changes_between_members_as_percent_of_their_mean_size": 10.3}, "ωB97M-V against r²SCAN+rVV10": {"on_each_member's_sign": {"agree": 3, "disagree": 0}, "on_each_pair's_order": {"agree": 3, "disagree": 0}, "mean_difference": 0.0267, "mean_absolute_difference_as_percent_of_the_mean_size": 2.0, "mean_absolute_difference_in_changes_between_members_as_percent_of_their_mean_size": 6.9}, "CCSD(T) on a cluster against r²SCAN+rVV10": {"on_each_member's_sign": {"agree": 3, "disagree": 0}, "on_each_pair's_order": {"agree": 3, "disagree": 0}, "mean_difference": 0.0733, "mean_absolute_difference_as_percent_of_the_mean_size": 5.6, "mean_absolute_difference_in_changes_between_members_as_percent_of_their_mean_size": 6.9}, "RPBE against r²SCAN+rVV10": {"on_each_member's_sign": {"agree": 3, "disagree": 0}, "on_each_pair's_order": {"agree": 3, "disagree": 0}, "mean_difference": 0.377, "mean_absolute_difference_as_percent_of_the_mean_size": 28.7, "mean_absolute_difference_in_changes_between_members_as_percent_of_their_mean_size": 8.6}}}]}